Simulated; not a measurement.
{"material": "amorphous SiO₂/largely crystalline HfO₂ with an oxide layer of 50% Mg and 50% Sc, at 10.9×10¹⁴ cations/cm²", "family": "thinner and thicker dipole layers between amorphous silica and largely crystalline hafnia", "design": {"dopant": "Sc", "codopant": "Mg", "share": 50, "cations": 12}, "added_cations_1e14_per_cm2": {"Mg": 5.44, "Sc": 5.44}, "method": "Learned potentials made this structure. NEP89 quenched the two films, and PET-MAD relaxed them, and then, with every mass set to 25 u, melted the middle of the stack at 5000 K, held it at 3200 K for 4.5 ps, cooled it to 1400 K in 9 ps and then to 100 K, and relaxed it. r²SCAN at 500 eV (PAW, Γ point, dipole correction) then relaxed it for up to 12 steps, towards 0.12 eV/Å. Atoms tagged 0 stayed where the potentials put them, and those tagged 2 moved as one body. The undoped stacks' and crystalline oxides' values were calculated beforehand in the DFT code, with the same PAW files. A threshold shift is the vacuum step of a blank, which is the same stack with a layer of HfO₂, less this stack's. The blank's layer has as many cations as this one. What HSE06 adds to the blank is taken from a blank with eight. No cell was tested for whether bonds still join the silica to the hafnia.", "check_against_measurements": "At this dose the method failed its check. With La, Al and Y, mean shifts from the blank were 0.37 V off, where predicting no shift gives 0.29, though the three came out in the measured order. From the stack with no layer, which wasn't the check's zero, they were 0.20 V off. The measured values were interpolated or scaled from other doses, and the other elements and quantities are unchecked at this one. Measured with Mg alone, in other stacks: −0.2 V (Ritzenthaler et al., ICICDT 2015) and −0.5 V (Sato et al., VLSI Symposium 2008), both at unknown doses. Measured with Sc alone, in other stacks: −0.05 V for a whole film of its oxide, with fixed charge taken out (Adachi et al., ECS Transactions 11(4), 157, 2007).", "limits": "There is no silicon channel, gate metal or fixed charge, and the layer was put at the interface by hand. The potentials have no explicit long-range electrostatics. PET-MAD's energies favour large dipoles more than r²SCAN's do, so it probably exaggerates differences between layers. The slab's free faces can set its gap. The melt's height is fixed by an assumed volume for each oxide, which the added thickness mostly repeats.", "note": "This is one small glass. Its step scatters from glass to glass by 0.6 to 1.2 V, depending on the layer, so only the mean of many is a prediction. A state's shares are as the DFT code divides it among the atoms, and another division would give other shares.", "zero_of_the_shifts": "The blank only adds HfO₂ to HfO₂, which should shift nothing, yet its vacuum step lies 0.41 ± 0.05 V from that of the stack with no layer, for an unknown cause. So the zero of these shifts is unsure by about that much, and those from the blank were mostly more negative than the measured ones.", "threshold_shift_of_all_cells_V": {"mean": -0.558, "standard_error": 0.078, "cells": 127, "mean_from_the_stack_with_no_layer": -0.146}, "r2SCAN": {"vacuum_step_hafnia_less_silica_eV": -0.24, "slab_gap_eV": 4.23, "highest_filled_state_shares": {"O": 0.94, "Si": 0.0, "Hf": 0.02, "Sc": 0.03, "Mg": 0.01}, "lowest_empty_state_shares": {"O": 0.59, "Si": 0.14, "Hf": 0.03, "Sc": 0.18, "Mg": 0.06}, "threshold_shift_V": -1.637, "largest_force_left_eV_per_angstrom": 0.193, "dopants": {"Mg": {"effective_coordination_number": 4.13, "oxygen_bond_angstrom": 2.027, "share_of_its_oxygens_on_Si": 0.56, "share_of_its_oxygens_on_Hf": 0.4}, "Sc": {"effective_coordination_number": 4.63, "oxygen_bond_angstrom": 2.054, "share_of_its_oxygens_on_Si": 0.38, "share_of_its_oxygens_on_Hf": 0.62}}, "Si_O_Si_bridges": 41, "oxygens_on_one_Si": 14, "O_O_bonds": 0}, "structure_from_the_learned_potentials": {"cell_angstrom": [10.5, 10.5, 29.0], "elements": "O O O O O O Si O O O O Si O Si O O O O O O Si Si O O O Si O O Si Si O O Si O O O Si Si O O O Si O Si O Si O O O O O Si Si Si O O Si Si O Si O Si O Si O O O Si O O O Si O O O Hf O O O Hf Hf Hf O O O Hf Hf O O O O O O O O O O O Hf O O Hf O Hf O Hf O O Hf Hf O O Hf O O Hf Hf Hf O O O O O Hf Hf Hf O O O O O O Hf O O O Hf Hf O O Hf Hf O O O O Sc O O Mg Mg Sc O Sc Mg O Mg O O O O Sc O O O Mg Mg Sc Sc O O", "tags": "100011010110110101000100011010111101001101001011100110001101101100100010121122221211212212122221111112212112212121122112222121111212211211122212111111111111111111111111111", "positions_angstrom": [[6.394, 5.95, 12.189], [0.661, 9.747, 8.002], [6.392, 0.08, 5.737], [7.056, 6.276, 7.627], [9.14, 1.072, 11.548], [6.57, 4.683, 9.563], [3.548, 4.322, 8.249], [0.392, 9.844, 12.179], [1.014, 5.761, 5.379], [2.077, 8.816, 10.086], [3.688, 9.227, 12.25], [2.032, 4.522, 5.678], [10.177, 7.737, 10.471], [6.341, 9.148, 9.713], [0.21, 8.219, 5.884], [8.401, 2.043, 9.287], [8.786, 9.761, 6.727], [3.675, 5.253, 9.557], [6.623, 9.384, 8.152], [3.448, 2.837, 8.896], [7.683, 5.137, 8.558], [3.5, 8.539, 10.837], [4.848, 4.446, 7.28], [6.923, 8.059, 5.802], [3.56, 4.6, 5.026], [10.367, 6.457, 9.419], [5.615, 1.159, 13.801], [0.083, 6.417, 7.791], [1.622, 10.123, 9.233], [8.781, 2.547, 7.752], [6.857, 7.732, 10.236], [7.389, 2.935, 14.419], [0.062, 8.259, 12.039], [3.435, 6.899, 11.167], [0.452, 0.403, 5.624], [6.4, 5.529, 14.848], [10.4, 6.648, 6.18], [6.131, 1.59, 6.305], [1.143, 5.69, 10.055], [1.889, 7.631, 15.335], [1.228, 3.154, 5.229], [5.544, 5.406, 13.463], [7.602, 1.926, 6.864], [0.953, 1.858, 6.19], [0.476, 4.479, 13.548], [5.069, 4.354, 5.673], [8.893, 5.767, 9.635], [4.72, 8.922, 9.867], [5.266, 3.785, 13.176], [2.431, 1.623, 6.8], [10.278, 2.245, 7.244], [0.226, 0.853, 11.574], [7.812, 1.372, 10.682], [3.51, 1.493, 7.992], [5.62, 2.829, 5.353], [5.017, 1.381, 7.458], [8.747, 7.938, 14.388], [6.364, 2.534, 13.229], [8.871, 6.285, 5.694], [2.57, 5.537, 10.788], [0.846, 0.744, 10.079], [7.275, 6.494, 6.035], [6.923, 2.286, 11.702], [1.579, 3.46, 13.007], [2.263, 4.556, 7.29], [8.531, 4.134, 7.62], [6.968, 10.488, 10.427], [10.399, 9.663, 6.557], [6.222, 5.468, 5.281], [3.064, 0.186, 8.801], [9.263, 1.519, 18.338], [7.186, 9.444, 6.616], [0.532, 5.157, 16.431], [4.061, 10.246, 23.961], [2.353, 1.416, 18.454], [9.279, 8.036, 19.78], [9.297, 2.6, 21.96], [7.557, 7.806, 23.916], [7.563, 10.249, 23.964], [5.808, 3.847, 23.544], [5.769, 2.963, 19.915], [7.56, 1.189, 22.439], [2.486, 2.879, 14.224], [7.814, 4.107, 16.951], [4.058, 2.553, 23.911], [0.479, 0.274, 18.461], [4.063, 6.433, 22.438], [9.31, 0.069, 22.15], [0.539, 9.285, 20.01], [4.057, 4.996, 23.969], [7.181, 0.662, 16.421], [2.303, 2.593, 21.959], [0.563, 4.993, 23.974], [9.305, 7.847, 21.958], [5.812, 0.07, 22.147], [7.685, 3.969, 19.906], [2.524, 10.125, 14.464], [7.526, 6.694, 20.284], [2.282, 2.814, 19.86], [1.192, 7.423, 12.817], [0.352, 3.919, 19.591], [5.812, 9.098, 23.536], [5.806, 2.597, 21.956], [3.922, 5.384, 18.599], [7.558, 4.998, 23.973], [0.623, 5.485, 18.344], [2.212, 6.748, 18.412], [0.553, 2.551, 23.914], [9.307, 3.848, 23.548], [5.855, 8.145, 19.707], [5.812, 5.318, 22.154], [4.135, 1.478, 20.299], [7.56, 6.436, 22.444], [4.221, 6.693, 20.158], [3.906, 9.218, 19.778], [2.314, 9.095, 23.536], [0.564, 6.43, 22.441], [9.249, 2.679, 19.921], [2.417, 4.056, 18.102], [2.319, 7.842, 21.952], [7.552, 2.555, 23.916], [4.067, 7.804, 23.909], [9.311, 5.321, 22.161], [2.177, 8.186, 19.877], [4.06, 1.184, 22.436], [3.247, 8.18, 13.92], [0.532, 6.719, 20.304], [7.54, 1.411, 20.308], [0.542, 1.464, 20.303], [0.568, 7.801, 23.908], [5.922, 1.743, 18.35], [2.312, 5.315, 22.151], [9.311, 9.1, 23.541], [4.642, 8.723, 15.332], [9.298, 9.465, 18.19], [0.561, 10.242, 23.967], [7.523, 5.415, 18.463], [7.58, 0.18, 18.464], [3.946, 3.965, 20.181], [2.308, 0.067, 22.148], [0.559, 1.183, 22.441], [2.309, 3.847, 23.544], [7.571, 9.216, 20.01], [5.813, 7.846, 21.952], [5.8, 9.617, 18.229], [7.246, 8.355, 14.782], [1.024, 9.696, 15.683], [0.976, 2.093, 12.285], [6.446, 7.067, 17.959], [2.956, 7.814, 16.907], [8.018, 6.77, 11.378], [4.205, 0.387, 18.575], [9.873, 8.899, 14.959], [3.652, 1.275, 14.421], [5.534, 6.078, 10.391], [9.025, 7.942, 12.682], [6.296, 10.057, 15.067], [5.665, 4.431, 18.405], [1.914, 9.304, 17.711], [9.075, 6.371, 14.729], [4.259, 6.384, 13.75], [5.784, 7.118, 15.956], [2.487, 4.361, 11.878], [0.789, 0.962, 16.513], [9.325, 6.464, 18.344], [8.161, 4.633, 15.111], [2.225, 2.471, 16.681], [0.602, 6.084, 14.72], [6.402, 2.438, 16.422], [4.166, 1.783, 16.241], [4.205, 6.337, 16.842]]}, "structure_after_r2SCAN": {"cell_angstrom": [10.5, 10.5, 29.0], "elements": "O O O O O O Si O O O O Si O Si O O O O O O Si Si O O O Si O O Si Si O O Si O O O Si Si O O O Si O Si O Si O O O O O Si Si Si O O Si Si O Si O Si O Si O O O Si O O O Si O O O Hf O O O Hf Hf Hf O O O Hf Hf O O O O O O O O O O O Hf O O Hf O Hf O Hf O O Hf Hf O O Hf O O Hf Hf Hf O O O O O Hf Hf Hf O O O O O O Hf O O O Hf Hf O O Hf Hf O O O O Sc O O Mg Mg Sc O Sc Mg O Mg O O O O Sc O O O Mg Mg Sc Sc O O", "tags": "100011010110110101000100011010111101001101001011100110001101101100100010121122221211212212122221111112212112212121122112222121111212211211122212111111111111111111111111111", "positions_angstrom": [[6.674, 5.81, 12.114], [0.661, 9.747, 8.002], [6.392, 0.08, 5.737], [7.056, 6.276, 7.627], [9.134, 0.878, 11.481], [6.548, 4.644, 9.514], [3.548, 4.322, 8.249], [0.538, 9.812, 12.122], [1.014, 5.761, 5.379], [2.074, 8.775, 10.037], [3.895, 9.262, 12.043], [2.032, 4.522, 5.678], [10.13, 7.801, 10.336], [6.29, 9.131, 9.691], [0.21, 8.219, 5.884], [8.436, 2.0, 9.268], [8.786, 9.761, 6.727], [3.628, 5.231, 9.583], [6.623, 9.384, 8.152], [3.448, 2.837, 8.896], [7.683, 5.137, 8.558], [3.525, 8.484, 10.724], [4.848, 4.446, 7.28], [6.923, 8.059, 5.802], [3.56, 4.6, 5.026], [10.353, 6.46, 9.395], [5.862, 1.212, 13.772], [0.083, 6.417, 7.791], [1.627, 10.115, 9.225], [8.781, 2.547, 7.752], [6.825, 7.75, 10.282], [7.739, 3.007, 14.247], [0.082, 8.267, 11.904], [3.44, 6.88, 11.201], [0.452, 0.403, 5.624], [6.81, 5.504, 14.803], [10.4, 6.648, 6.18], [6.131, 1.59, 6.305], [1.111, 5.691, 10.044], [2.189, 7.73, 14.996], [1.228, 3.154, 5.229], [5.892, 5.4, 13.466], [7.602, 1.926, 6.864], [0.953, 1.858, 6.19], [0.292, 4.393, 13.577], [5.069, 4.354, 5.673], [8.881, 5.772, 9.623], [4.68, 8.78, 9.65], [5.455, 3.796, 13.254], [2.431, 1.623, 6.8], [10.278, 2.245, 7.244], [0.236, 0.811, 11.553], [7.822, 1.317, 10.639], [3.51, 1.493, 7.992], [5.62, 2.829, 5.353], [5.017, 1.381, 7.458], [8.933, 8.078, 14.274], [6.593, 2.568, 13.191], [8.871, 6.285, 5.694], [2.516, 5.546, 10.819], [0.88, 0.759, 10.065], [7.275, 6.494, 6.035], [7.041, 2.339, 11.632], [1.476, 3.441, 13.047], [2.263, 4.556, 7.29], [8.531, 4.134, 7.62], [6.85, 10.508, 10.403], [10.399, 9.663, 6.557], [6.222, 5.468, 5.281], [3.064, 0.186, 8.801], [9.512, 1.636, 18.08], [7.186, 9.444, 6.616], [0.816, 5.316, 16.185], [4.324, 10.346, 23.671], [2.542, 1.475, 18.211], [9.537, 8.144, 19.515], [9.56, 2.699, 21.669], [7.82, 7.906, 23.625], [7.826, 10.348, 23.674], [6.071, 3.947, 23.253], [6.029, 3.052, 19.626], [7.822, 1.288, 22.148], [2.472, 2.934, 14.232], [8.395, 4.197, 16.782], [4.321, 2.653, 23.62], [0.706, 0.368, 18.2], [4.326, 6.533, 22.147], [9.573, 0.169, 21.86], [0.806, 9.388, 19.755], [4.32, 5.096, 23.679], [7.637, 0.821, 16.219], [2.566, 2.693, 21.668], [0.826, 5.093, 23.683], [9.568, 7.947, 21.668], [6.075, 0.17, 21.856], [7.934, 4.077, 19.647], [2.809, 10.234, 14.203], [7.799, 6.774, 20.0], [2.554, 2.89, 19.576], [1.102, 7.235, 12.548], [0.623, 4.023, 19.326], [6.075, 9.198, 23.246], [6.069, 2.696, 21.665], [4.208, 5.466, 18.309], [7.821, 5.098, 23.683], [0.884, 5.594, 18.099], [2.489, 6.822, 18.168], [0.816, 2.651, 23.624], [9.57, 3.948, 23.258], [6.068, 8.276, 19.399], [6.074, 5.417, 21.863], [4.413, 1.577, 19.963], [7.823, 6.536, 22.153], [4.499, 6.788, 19.88], [4.134, 9.295, 19.303], [2.577, 9.195, 23.246], [0.827, 6.53, 22.151], [9.52, 2.807, 19.648], [2.688, 4.139, 17.831], [2.582, 7.942, 21.661], [7.815, 2.654, 23.626], [4.33, 7.904, 23.619], [9.574, 5.42, 21.871], [2.428, 8.278, 19.61], [4.323, 1.284, 22.146], [3.663, 8.35, 13.822], [0.79, 6.819, 20.02], [7.794, 1.518, 20.028], [0.781, 1.571, 20.035], [0.831, 7.901, 23.618], [6.218, 1.877, 18.025], [2.574, 5.415, 21.861], [9.574, 9.199, 23.251], [4.894, 8.88, 15.27], [9.536, 9.555, 17.961], [0.824, 10.342, 23.676], [7.808, 5.544, 18.248], [7.86, 0.276, 18.246], [4.236, 4.069, 19.882], [2.571, 0.167, 21.857], [0.822, 1.283, 22.15], [2.572, 3.946, 23.253], [7.792, 9.296, 19.758], [6.076, 7.945, 21.661], [6.097, 9.75, 17.877], [7.44, 8.47, 14.709], [1.262, 9.829, 15.42], [0.906, 2.073, 12.306], [6.653, 7.147, 17.723], [3.168, 7.902, 16.671], [8.111, 6.844, 11.321], [4.489, 0.579, 18.112], [10.086, 9.039, 14.762], [3.856, 1.403, 14.273], [5.591, 6.018, 10.44], [9.049, 8.09, 12.562], [6.527, 10.193, 15.108], [5.977, 4.502, 18.034], [2.015, 9.352, 17.357], [9.34, 6.536, 14.584], [4.734, 6.538, 13.72], [6.033, 7.165, 15.736], [2.381, 4.391, 11.938], [0.945, 1.062, 16.248], [9.592, 6.595, 18.079], [8.771, 4.66, 14.857], [2.344, 2.535, 16.409], [0.84, 6.218, 14.462], [7.119, 2.695, 16.308], [4.168, 1.544, 16.148], [4.418, 6.417, 16.557]]}, "run_times": ["melt and quench of 2 cells with the learned potential PET-MAD, 64 runs (171 atoms): 2,186 to 6,576 s each on 4 vCPUs (AMD EPYC, Intel Xeon).", "r²SCAN relaxation, 127 runs (171 atoms): 106 to 808 s each on 16 vCPUs (AMD EPYC, Intel Xeon).", "HSE06 single point, 4 runs (171 atoms): 643 to 748 s each on 16 vCPUs (AMD EPYC)."]}